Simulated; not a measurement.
{"formula": "Mg2AuInSe4", "space_group": "I-42m", "property": "infrared spectrum", "method": {"name": "r²SCAN+rVV10, from the harmonic vibrations at Γ and the Born charges, with the response to a field in r²SCAN", "program": "dft", "known_error": "In our tests of r²SCAN on 200 measured infrared and Raman lines of 41 crystals, half of the frequencies were within 1.6% and nine in ten within 7%, soft ones worst, but no intensity was compared with a measurement."}, "notes": ["By symmetry, the optical modes are 2A1 + 2B1, seen in Raman spectra alone; 4B2 + 6E, seen in both Raman and infrared spectra; and A2, seen in neither.", "Only a few kinds of bond are examined in naming a mode's motion, so it may also stretch others.", "The lines are at their harmonic, transverse frequencies, and a negative one is imaginary. Stability away from Γ wasn't calculated. Intensities are areas, averaged over directions and for a mole of the formula as it's written. A relative one has the largest as 100, and is null where symmetry forbids the line. Brackets give the direction of the field that is absorbed. Only the main shares of the kinetic energy are given.", "The values leave out spin–orbit coupling."], "caution": "Some of these results are doubtful; see the notes after them.", "values": {"infrared_active_lines": 10, "strongest_line_cm-1": 287, "its_intensity_km_per_mol": 517, "total_intensity_km_per_mol": 1776, "highest_polar_longitudinal_frequency_cm-1": 316, "lines": [{"frequency_cm-1": -13, "symmetry": "E (⊥ c)", "relative_intensity": 2, "raman_active": true, "kinetic_energy": "Au 53%, Se 35%"}, {"frequency_cm-1": 15, "symmetry": "B2 (∥ c)", "relative_intensity": 0, "raman_active": true, "kinetic_energy": "Au 59%, In 22%, Se 17%"}, {"frequency_cm-1": 78, "symmetry": "E (⊥ c)", "relative_intensity": 0, "raman_active": true, "kinetic_energy": "Se 47%, In 39%"}, {"frequency_cm-1": 91, "symmetry": "B1", "relative_intensity": null, "raman_active": true, "kinetic_energy": "Se 69%, Mg 31%"}, {"frequency_cm-1": 125, "symmetry": "B2 (∥ c)", "relative_intensity": 17, "raman_active": true, "kinetic_energy": "Se 64%, In 24%"}, {"frequency_cm-1": 134, "symmetry": "E (⊥ c)", "relative_intensity": 13, "raman_active": true, "kinetic_energy": "Se 79%"}, {"frequency_cm-1": 164, "symmetry": "A2", "relative_intensity": null, "raman_active": false, "kinetic_energy": "Se 100%"}, {"frequency_cm-1": 165, "symmetry": "A1", "relative_intensity": null, "raman_active": true, "kinetic_energy": "Se 100%"}, {"frequency_cm-1": 186, "symmetry": "A1", "relative_intensity": null, "raman_active": true, "kinetic_energy": "Se 100%", "motion": "stretches In–Se"}, {"frequency_cm-1": 205, "symmetry": "E (⊥ c)", "relative_intensity": 69, "raman_active": true, "kinetic_energy": "Se 56%, In 42%", "motion": "stretches In–Se"}, {"frequency_cm-1": 215, "symmetry": "B2 (∥ c)", "relative_intensity": 12, "raman_active": true, "kinetic_energy": "Se 63%, In 36%", "motion": "stretches In–Se"}, {"frequency_cm-1": 269, "symmetry": "B1", "relative_intensity": null, "raman_active": true, "kinetic_energy": "Mg 69%, Se 31%", "motion": "stretches Mg–Se"}, {"frequency_cm-1": 281, "symmetry": "B2 (∥ c)", "relative_intensity": 95, "raman_active": true, "kinetic_energy": "Mg 90%", "motion": "stretches Mg–Se"}, {"frequency_cm-1": 283, "symmetry": "E (⊥ c)", "relative_intensity": 36, "raman_active": true, "kinetic_energy": "Mg 84%, Se 16%", "motion": "stretches Mg–Se"}, {"frequency_cm-1": 287, "symmetry": "E (⊥ c)", "relative_intensity": 100, "raman_active": true, "kinetic_energy": "Mg 79%, Se 21%", "motion": "stretches Mg–Se"}]}, "structure": {"cell": {"a": 6.027, "c": 11.69}, "sites": [["Mg", "4d", 0, 0.5, 0.25], ["Au", "2a", 0, 0, 0], ["In", "2b", 0, 0, 0.5], ["Se", "8i", 0.2478, 0.2478, 0.3719]], "relaxed_in": "r²SCAN+rVV10", "starting_structure": "a calculated one from the Alexandria database"}, "ground_state": {"method": "r²SCAN+rVV10", "program": "dft", "energy_above_hull_meV_per_atom": 84, "magnetic_order": "none"}, "notes_on_the_results": {"notes": ["The second strongest line, at 281 cm⁻¹, is 95% as strong as the strongest, so a small error could make them change places.", "The Born charges, as means over directions and each element's atoms, are 1.94 for Mg, 1.50 for Au, 2.79 for In and −2.04 for Se.", "The lowest vibration at Γ, at 13i cm⁻¹, is too near zero to tell whether the crystal would distort.", "The remaining notes are on the crystal's structure and ground state.", "At its size, the gap in r²SCAN+rVV10 is typically 20 to 40% too narrow, by our tests, and can be under half the real one."]}, "run_times": {"this_property": ["r²SCAN+rVV10 finite-difference Γ-point phonons with their ground state, 2 runs (8 atoms): 62 s (5×5×5 k-mesh) and 2.2 min (432 k-points) on 16 vCPUs.", "r²SCAN DFPT permittivity and Born charges with their ground state (8 atoms, 5×5×5 k-mesh, 8×8×8 k-mesh for the density and further k-points of its own for the field's response): 1.9 min on 16 vCPUs (Intel Xeon).", "Together these used 82 vCPU-minutes."]}}